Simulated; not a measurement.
{"formula": "NaPa(AsO4)2", "space_group": "I-4m2", "property": "Bader charges", "method": {"name": "r²SCAN, with Bader's analysis of the density", "program": "our DFT code", "known_error": "In our tests on over 100 crystals, our DFT code's and VASP's mean charges of an element differed by 0.01 e in the median, and by about 0.3 e at most, in perchlorates, where our DFT code's match a calculation with all the electrons."}, "notes": ["Sites are numbered by element in the order of the structure's list, and are given only where an element's atoms differ by 0.05 e or more.", "A Bader charge is not an oxidation state: in a salt it's usually smaller, and in an alloy it also counts how the atoms share the space.", "Our own script averages the atoms' charges, and gives any maximum of the density on a bond between two like atoms of a non-metal or metalloid to those atoms.", "The values leave out spin–orbit coupling.", "The remaining notes are on the crystal's structure and ground state.", "Few compounds of Pa have been made, so a missing competing phase is likelier than usual.", "Where empty 5f levels set the gap, that in r²SCAN can be far narrower than a hybrid functional's, and we haven't tested it against measurement.", "With spin–orbit coupling a gap in r²SCAN is usually too narrow, so it needn't be nearer the real one than the gap without."], "structure": {"cell": {"a": 7.062, "c": 6.266}, "sites": [["Na", "2a", 0, 0, 0], ["Pa", "2c", 0, 0.5, 0.25], ["As", "2b", 0, 0, 0.5], ["As", "2d", 0, 0.5, 0.75], ["O", "8i", 0.191, 0, 0.6615], ["O", "8i", 0.3216, 0, 0.0699]], "relaxed_in": "r²SCAN", "starting_structure": "a calculated one from the Alexandria database"}, "values": {"mean_charges_e": {"Na": 0.9, "Pa": 3.13, "As": 2.84, "O": -1.21}, "charges_of_unlike_sites_e": {"As1": 2.88, "As2": 2.79}, "mean_basin_volumes_Å3": {"Na": 7.4, "Pa": 14.9, "As": 7.7, "O": 14.8}}, "ground_state": {"method": "r²SCAN", "program": "our DFT code", "energy_above_hull_meV_per_atom": 0, "magnetic_order": "none"}, "run_times": {"this_property": ["Our DFT code, r²SCAN single point with Bader charges (12 atoms, 256 k-points): 19 s on 4 vCPUs (AMD EPYC)."]}}